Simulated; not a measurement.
{"defect": "a vacancy of O", "passivant": "F", "place": "0.5 Å into the amorphous Al₂O₃ from interface 2, amorphous Al₂O₃ over amorphous SiO₂", "stack": "amorphous Al₂O₃ on amorphous SiO₂", "series": ["the passivants of one O vacancy (at O227, a vacancy of O) in a stack of amorphous Al₂O₃ on amorphous SiO₂, by the passivant"], "model": "The clean cell has 235 atoms and is 11.0 × 11.0 Å in the plane. It repeats 11 Å of amorphous Al₂O₃ and 13 Å of amorphous SiO₂, with no vacuum. The periodic stack has 11 Å of amorphous Al₂O₃ and 13 Å of amorphous SiO₂, with two abrupt interfaces and no hydrogen. Both glasses were melted and quenched together, with walls to keep their cations from mixing, on the learned potential NEP89, and then annealed on the learned potential PET-MAD, while a restraint kept the layers from polarising along the normal. This one was chosen from 8 that r²SCAN relaxed, by their energies, gaps, built-in fields and odd coordinations. r²SCAN aged it by keeping whichever of 140 local disturbances lowered it, and relaxed its atoms and its period at a fixed area. It is one model of many possible local structures.", "method": "Plane-wave PAW DFT in our DFT code, with waves that fade out about a cutoff of 510 eV and end at 561, the one k-point (¼, ¼, ¼) and 0.01 eV of Gaussian smearing. The meta-GGA r²SCAN and the screened hybrid HSE06 each relaxed all the atoms, at a fixed lattice. The learned potential PET-MAD, which knows no charge, relaxed 56 starts of the bare defect and 48 with the passivant, and proposed their forms. Rough neutral single points, and then the relaxed states' orbitals, suggested which charges could be stable with the Fermi level between about -0.5 and 7.0 eV on HSE06's scale below. No charge past ±4 was tried, nor past ±2 in a cell that differs from the clean one only by an O atom or an added H. r²SCAN relaxed the likeliest forms, and any that were built by rule, with the charge +2, +1, 0 or −1 when bare and +1, 0 or −1 with the passivant. In each charge that the bare defect or the passivated one held, it also relaxed any new form among the lowest two that another learned potential found from those forms and 32 or more distortions. For the bare and the passivated defect that search had two rounds, whose starts and forms are counted together, repeats included. The second had more and other distortions, and handed up to twice as many forms to r²SCAN. HSE06 relaxed the lowest of them, and further starts. Each charge's lowest state was then solved again with a free spin and a search for lower electronic states. A charge counts only if it stays at the defect, and its periodic images are removed by this study's own solution of Komsa and Pasquarello's model for layered dielectrics. The single points are only of the charges that HSE06 holds. So small a cell can't show a shallow level. A layer's band edges are calculated apart, in the same functional on a k-mesh, and lined up by the potential at its inner atoms. They are the bulk material's, and lack a thin layer's confinement, though a monolayer's are those of the lone sheet. A crystal's have r²SCAN's shift from spin–orbit coupling, which nothing else has, and a glass's lie in the tails of its bands. No energy has vibrations or temperature.", "known_errors": "Against 10 measured activation energies of H₂'s reaction with dangling bonds and of the H's loss, with zero-point terms, HSE06 was 0.35 eV off on average (16% of their size). That missed our marks, but beat predicting no change between like cases. The others' mean misses were: HISS 0.36 eV (17%), r²SCAN 0.39 eV (18%). At the Si and Ge of a channel, its barriers counted from H₂ in the gas were on average 0.33 eV too low (21%), and its energies to free an H atom 0.48 eV too high (18%). Some of the measured barriers count from H₂ dissolved in the oxide, which could move that first error by 0.1 eV (6%) either way. Those are all in Si, SiGe, SiC or SiO₂, and no other material's, passivant's or step's energy was checked. r²SCAN's anharmonic X–H stretches were on average 2.6% from 12 measured ones, some of them on free surfaces. That failed our check, as it did no better between like cases than predicting no change. Against 10 measured levels of dangling bonds at Si and SiC under SiO₂, HSE06 was 0.58 eV off on average (28% of the gap). That failed our check, as it did no better between like cases than predicting no change. On Si its +1/0 levels were on average 0.31 eV too low (28%), and its 0/−1 levels 0.13 eV too high (12%). On SiC those of a C adatom over a second-layer C, which may not be the measured centre, were 2.01 eV too high (62%). Against 46 measured levels of main-group defects in bulk crystals, placed in the middle of such stacks' channels, HSE06 gave a value for 43, and was 0.13 eV off on average (7% of the gap). That missed our marks, but beat predicting no change between like cases. Against 24 measured levels of transition metals placed likewise, HSE06 was 0.18 eV off on average (13% of the gap). That passed our check. Against 9 measured levels in insulators, which are less surely assigned, HSE06 gave a value for 7, and was 0.54 eV off on average (8% of the insulator's calculated gap), mostly too low. That missed our marks, but beat predicting no change between like cases. Against 36 measured valence offsets at insulators, HSE06 was 0.73 eV off on average (36% of their size), mostly too low. That missed our marks, but beat predicting no change between like cases. HSE06's isotropic hyperfine couplings were a median of 22% from 9 measured ones. That missed our marks, but beat predicting no change between like cases. A 4×4 k-mesh moved r²SCAN's formation energies of seven defects by up to 0.03 eV (about 1%) in a stack on Si that is 12 Å wide, and a Si vacancy's by 0.18 eV (about 5%) in one of 11 Å. The search for forms had one round unless the method says two, and it can miss a lower one, above all in a glass. After one round, a harder search put some charge over 0.1 eV lower in r²SCAN in 18 of 70 random defects, by 0.55 eV on average (19% of those formation energies) and up to 1.3. After two, a third round did so in 8 of 50 others, by 0.47 eV on average (23% of those formation energies) and up to 1.0. A state with fewer than two unpaired electrons had our DFT code's light search for lower electronic states, and its standard one lowered none of 180 such states. In 139 defects, VASP's r²SCAN levels on the same structures differed by 0.02 eV on average (0.8% of the first layer's HSE06 gap). In 73 cases drawn at random, a wider search from another seed found a passivated form over 0.1 eV lower in r²SCAN for 21, by up to 3.44 eV (74% of its binding energy). In 69 cases, VASP's r²SCAN binding energy on the same structures differed by 0.03 eV on average (0.5%).", "notes": ["The lone interstitial: In HSE06's charge −1 it brings the new bonds Al5–O89, Al15–O217, Al26–O188, Al30–F236, Al38–O81, Al44–F236 and Al51–O191. Charge +1 is lower in part of the gap, with holes in a new bond between two of the stack's anions beside the F.", "Bare: In HSE06 these atoms have left their sites in the clean stack, by up to 2.0 Å: in charge +2, Al28 and Al48; in charge +1, Al28. The energies and levels of such a charge include that rearrangement.", "Bare: No vacancy was annealed. An ionic glass can close up around an ionised one, so charge +2 may reach lower forms, which would raise its levels. In two bulk cells of amorphous IGZO, anneals gained 0.5 to 0.9 eV, though much of that may have been the glass's own ageing.", "With the passivant: The defect may have further levels in its own layer's wider gap, since a charge whose orbital lies in the bands of amorphous Al₂O₃ can't be kept on it here.", "Bare: In HSE06's charge +2 the atoms that have moved or rebonded reach nearly or right across the cell, so that form may need its own periodic images. "], "conventions": "Edges, levels and orbitals count from each functional's own valence edge of amorphous Al₂O₃, where that layer comes nearest to the bare defect, though a lone interstitial inside that layer counts from the edge at its own place. A built-in field makes that edge vary with depth, which moves any energy that changes the charge. A binding energy is what it takes to remove the passivant, and a reaction energy is negative where passivation gives energy off. An energy at an edge or at mid-gap has the Fermi level there in amorphous Al₂O₃, and each defect in its lowest held charge. Atoms keep their numbers in the clean stack, added ones follow those, and z runs across the layers. Each near atom is at its periodic image nearest the defect, so a bond may cross the cell's edge. An IAO charge is an atom's charge in our DFT code's intrinsic atomic orbitals.", "band_edges_eV": {"HSE06": {"amorphous Al₂O₃": {"valence": 0.0, "conduction": 5.44}, "amorphous SiO₂": {"conduction": 6.99}}, "HISS": {"amorphous Al₂O₃": {"valence": 0.0, "conduction": 6.51}, "amorphous SiO₂": {"valence": -0.54, "conduction": 8.0}}, "TASK": {"amorphous Al₂O₃": {"valence": 0.0, "conduction": 6.12}, "amorphous SiO₂": {"valence": -0.61, "conduction": 7.89}}, "r²SCAN": {"amorphous Al₂O₃": {"valence": 0.0, "conduction": 4.37}, "amorphous SiO₂": {"valence": -0.47, "conduction": 5.89}}}, "binding_energy_eV": {"against a free F atom": {"with both in charge +1": {"HSE06": 7.26, "HISS": 7.52, "r²SCAN": 7.44}, "with both in charge 0": {"HSE06": 4.92, "HISS": 5.07, "r²SCAN": 5.25}, "at the valence edge": {"HSE06": 3.33, "HISS": 2.95, "r²SCAN": 4.33}, "at mid-gap": {"HSE06": 6.05, "HISS": 6.2, "r²SCAN": 6.52}, "at the conduction edge": {"HSE06": 6.33, "r²SCAN": 6.36}}, "against interstitial F, as found at one place 5.1 Å into the amorphous Al₂O₃": {"at the valence edge, with that as the fluoride ion": {"HSE06": 1.96, "r²SCAN": 1.79}, "at mid-gap, with that as the fluoride ion": {"HSE06": 1.96, "r²SCAN": 1.79}, "at the conduction edge, with that as the fluoride ion": {"r²SCAN": -0.55}, "at the valence edge, with that in its lowest charge, which in HSE06 is +1": {"HSE06": -0.17, "r²SCAN": 1.48}}}, "reaction_energy_at_mid-gap_eV": {"exchanging atoms with F₂ molecules": {"HSE06": -5.27, "HISS": -5.55, "r²SCAN": -5.66}, "from HF, giving off 1/2 H₂": {"HSE06": -2.37, "HISS": -2.51, "r²SCAN": -2.85}}, "effect on the gap of amorphous Al₂O₃": {"bare, it has a deep level in the gap; with the passivant, it has a deep level in the gap": ["HSE06", "HISS", "TASK", "r²SCAN"]}, "lowest_held_charges_as_the_Fermi_level_rises_through_that_gap": {"bare": {"HSE06": ["+2", "0"], "HISS": ["+2", "0"], "TASK": ["+2", "0"], "r²SCAN": ["+2", "0"]}, "passivated": {"HSE06": ["+1", "−1"], "HISS": ["+1", "−1"], "TASK": ["+1", "−1"], "r²SCAN": ["+1", "−1"]}}, "charge_transition_levels_eV": {"bare": {"+2/+1, which are never the lowest together in HSE06": {"HSE06": 3.93, "HISS": 4.57, "TASK": 3.82, "r²SCAN": 3.11}, "+2/0": {"HSE06": 3.42, "HISS": 4.11, "TASK": 3.11, "r²SCAN": 2.62}, "+1/0, which are never the lowest together in HSE06": {"HSE06": 2.91, "HISS": 3.65, "TASK": 2.41, "r²SCAN": 2.12}}, "passivated": {"+1/0, which are never the lowest together in HSE06": {"HSE06": 5.25, "HISS": 6.1, "TASK": 4.87, "r²SCAN": 4.32}, "+1/−1": {"HSE06": 4.64, "HISS": 5.42, "TASK": 4.4, "r²SCAN": 3.79}, "0/−1, which are never the lowest together in HSE06": {"HSE06": 4.03, "HISS": 4.73, "TASK": 3.94, "r²SCAN": 3.26}}}, "agreement_of_the_functionals": {"spread_of_the_binding_energy_at_mid-gap": "0.47 eV, or 8% of HSE06's binding energy", "all_give_the_reaction_with_the_elements_one_sign": true}, "bare_at_mid-gap_in_HSE06": [{"charge": "+2", "net_spin_moment_mu_B": 0, "atoms": [{"atom": "Al24", "bonds_angstrom": {"O228": 1.712, "O102": 1.762, "O79": 1.811, "O186": 1.86}, "bond_angles_degrees": [103.3, 105.3, 109.4, 109.9, 112.8, 116.2], "iao_charge": 1.39, "iao_charge_in_the_clean_stack": 1.39}, {"atom": "Al48", "bonds_angstrom": {"O91": 1.689, "O90": 1.773, "O204": 1.819, "O225": 1.92}, "bond_angles_degrees": [88.6, 96.7, 101.2, 112.4, 119.1, 132.8], "iao_charge": 1.42, "iao_charge_in_the_clean_stack": 1.41}, {"atom": "Al35", "bonds_angstrom": {"O67": 1.679, "O234": 1.793, "O183": 1.827, "O79": 1.861}, "bond_angles_degrees": [102.4, 103.5, 104.4, 108.7, 114.5, 121.4], "iao_charge": 1.37, "iao_charge_in_the_clean_stack": 1.36}, {"atom": "Al21", "bonds_angstrom": {"O217": 1.734, "O172": 1.805, "O234": 1.823, "O115": 1.869}, "bond_angles_degrees": [84.7, 99.3, 100.8, 102.5, 132.3, 144.1], "iao_charge": 1.36, "iao_charge_in_the_clean_stack": 1.35}, {"atom": "O120", "bonds_angstrom": {"Si163": 1.764, "Al12": 1.907, "Al1": 1.939}, "bond_angles_degrees": [92.2, 114.8, 151.6], "iao_charge": -0.87, "iao_charge_in_the_clean_stack": -0.88}, {"atom": "Al28", "bonds_angstrom": {"O183": 1.718, "O115": 1.76, "O192": 1.767, "O189": 1.806}, "bond_angles_degrees": [90.5, 106.3, 106.4, 107.6, 119.2, 127.4], "iao_charge": 1.36, "iao_charge_in_the_clean_stack": 1.32}, {"atom": "O79", "bonds_angstrom": {"Al5": 1.776, "Al24": 1.811, "Al35": 1.861}, "bond_angles_degrees": [115.2, 121.4, 123.3], "iao_charge": -0.89, "iao_charge_in_the_clean_stack": -0.9}, {"atom": "O186", "bonds_angstrom": {"Al40": 1.813, "Al43": 1.841, "Al24": 1.86}, "bond_angles_degrees": [108.0, 124.4, 127.1], "iao_charge": -0.89, "iao_charge_in_the_clean_stack": -0.91}], "distances_across_the_defect_angstrom": {"Al24–Al35": 3.23, "Al48–Al35": 4.71, "Al24–Al48": 6.3}, "new_bonds_angstrom": {"Al1–O120": 1.94, "Al3–O74": 2.04, "Al24–O186": 1.86, "Al28–O189": 1.81, "Al35–O79": 1.86, "Al48–O204": 1.82, "Al48–O225": 1.92, "O84–Si163": 1.95}, "broken_bonds_angstrom": {"Al21–O120": 2.94, "Al28–O79": 3.38, "Al28–O186": 3.44, "Al37–O197": 3.28, "Al48–O67": 3.34}, "largest_move_of_a_host_atom_angstrom": {"within 5 Å": 1.97, "beyond": 0.81}, "included_correction_for_periodic_images_eV": 0.32}], "passivated_in_HSE06": [{"charge": "+1", "net_spin_moment_mu_B": 0, "atoms": [{"atom": "F236", "bonds_angstrom": {"Al48": 1.771, "Al24": 1.772}, "bond_angles_degrees": [159.2]}, {"atom": "Al37", "bonds_angstrom": {"O101": 1.686, "O221": 1.798, "O99": 1.813, "O100": 1.858}, "bond_angles_degrees": [83.7, 93.5, 95.2, 121.8, 123.5, 128.2], "iao_charge": 1.39, "iao_charge_in_the_clean_stack": 1.35}, {"atom": "O197", "bonds_angstrom": {"Si155": 1.628, "Al27": 1.71}, "bond_angles_degrees": [161.2], "iao_charge": -0.94, "iao_charge_in_the_clean_stack": -0.89}], "new_bonds_angstrom": {"Al3–O74": 2.09, "Al24–F236": 1.77, "Al35–O59": 1.82, "Al48–F236": 1.77}, "broken_bonds_angstrom": {"Al37–O197": 3.01}, "largest_move_of_a_host_atom_angstrom": {"within 5 Å": 0.83, "beyond": 0.38}, "included_correction_for_periodic_images_eV": 0.07, "near_atoms_angstrom": {"F236": [0.26, 0.23, 0.12], "Al48": [-1.24, 1.12, 0.46], "Al24": [1.76, -0.66, 0.42], "O228": [1.64, -1.97, -0.63], "O79": [1.3, -1.2, 2.07], "O91": [-1.22, 2.38, -0.66], "O99": [-1.53, -2.07, 1.07], "O67": [-0.94, 1.56, 2.16], "O90": [-2.77, 0.31, 0.64], "Al5": [-0.02, -2.39, 1.97], "O220": [-1.29, -0.67, -2.74], "O102": [3.25, 0.14, 0.22], "O202": [1.32, 3.05, -0.36], "Si155": [-0.21, 3.61, -0.55], "Al35": [0.4, 1.72, 3.27], "O100": [0.26, -3.69, 0.68], "Si153": [1.28, -3.5, -0.63], "Al37": [-1.57, -3.76, 0.41], "O197": [-0.59, 4.43, 0.81], "O101": [-2.24, -4.29, -1.05], "O221": [-1.89, -4.55, 1.99], "Al27": [-1.29, 4.81, 2.32]}}, {"charge": "0", "net_spin_moment_mu_B": 1, "atoms": [{"atom": "F236", "bonds_angstrom": {"Al48": 1.736, "Al24": 1.883}, "bond_angles_degrees": [140.5], "iao_charge": -0.49}, {"atom": "Al24", "bonds_angstrom": {"O228": 1.753, "O102": 1.754, "O79": 1.853, "F236": 1.883}, "bond_angles_degrees": [90.0, 92.1, 98.6, 99.5, 116.2, 148.2], "iao_charge": 1.17, "iao_charge_in_the_clean_stack": 1.39}, {"atom": "Al37", "bonds_angstrom": {"O101": 1.684, "O221": 1.789, "O99": 1.812, "O100": 1.832}, "bond_angles_degrees": [84.5, 93.8, 96.9, 122.3, 124.1, 125.0], "iao_charge": 1.39, "iao_charge_in_the_clean_stack": 1.35}, {"atom": "O197", "bonds_angstrom": {"Si155": 1.629, "Al27": 1.707}, "bond_angles_degrees": [161.4], "iao_charge": -0.94, "iao_charge_in_the_clean_stack": -0.89}], "new_bonds_angstrom": {"Al3–O74": 2.04, "Al24–F236": 1.88, "Al35–O59": 1.86, "Al48–F236": 1.74}, "broken_bonds_angstrom": {"Al37–O197": 2.85}, "largest_move_of_a_host_atom_angstrom": {"within 5 Å": 0.77, "beyond": 0.68}, "hirshfeld_spins": {"Al24": 0.28, "Al12": 0.23, "O102": 0.07, "O234": 0.06}, "hyperfine_couplings_MHz": [{"atom": "F236", "isotope": "F-19", "isotropic": 502.1, "principal_values": [440.0, 443.3, 622.9]}, {"atom": "Al24", "isotope": "Al-27", "isotropic": 371.7, "principal_values": [353.6, 353.9, 407.5]}, {"atom": "Al12", "isotope": "Al-27", "isotropic": 210.8, "principal_values": [197.8, 198.1, 236.4]}, {"atom": "O102", "isotope": "O-17", "isotropic": -93.7, "principal_values": [-109.3, -86.0, -85.7]}], "localised_orbitals": [{"eV": 3.63, "spin": "up", "filling": 1.0, "share_on_the_near_atoms": 0.61, "largest_shares": {"Al24": 0.26, "Al12": 0.21, "O102": 0.09, "O234": 0.08}}], "included_correction_for_periodic_images_eV": -0.01}, {"charge": "−1", "net_spin_moment_mu_B": 0, "atoms": [{"atom": "F236", "bonds_angstrom": {"Al48": 1.748, "Al5": 1.936}, "bond_angles_degrees": [138.3], "iao_charge": -0.49}, {"atom": "Al12", "bonds_angstrom": {"O202": 1.725, "O234": 1.831, "O120": 1.91, "Al24": 2.608}, "bond_angles_degrees": [79.6, 108.6, 110.0, 113.0, 114.6, 122.8], "iao_charge": 0.91, "iao_charge_in_the_clean_stack": 1.39}, {"atom": "O114", "bonds_angstrom": {"Si135": 1.578, "Al51": 1.731}, "bond_angles_degrees": [138.3], "iao_charge": -0.92, "iao_charge_in_the_clean_stack": -0.88}, {"atom": "Al37", "bonds_angstrom": {"O101": 1.69, "O221": 1.759, "O100": 1.802, "O99": 1.81}, "bond_angles_degrees": [86.5, 87.2, 102.8, 118.2, 119.6, 130.8], "iao_charge": 1.39, "iao_charge_in_the_clean_stack": 1.35}, {"atom": "O197", "bonds_angstrom": {"Si155": 1.632, "Al27": 1.717}, "bond_angles_degrees": [158.9], "iao_charge": -0.93, "iao_charge_in_the_clean_stack": -0.89}], "new_bonds_angstrom": {"Al3–O74": 1.95, "Al5–F236": 1.94, "Al12–Al24": 2.61, "Al14–O99": 2.12, "Al35–O59": 1.84, "Al48–F236": 1.75}, "broken_bonds_angstrom": {"Al12–O114": 3.02, "Al37–O197": 2.72}, "largest_move_of_a_host_atom_angstrom": {"within 5 Å": 1.04, "beyond": 0.81}, "localised_orbitals": [{"eV": 2.73, "spin": "both", "filling": 1.0, "share_on_the_near_atoms": 0.41, "largest_shares": {"Al12": 0.32, "Al24": 0.29, "O102": 0.09, "O202": 0.06}}], "included_correction_for_periodic_images_eV": 0.17}], "higher_forms_with_the_passivant": {"charge +1": {"r²SCAN": [{"eV_higher": 0.03, "net_spin_moment_mu_B": 0, "new_bonds_angstrom": {"Al3–O74": 2.03, "Al24–F236": 1.77, "Al35–O59": 1.82, "Al37–O190": 2.14, "Al48–F236": 1.77}, "broken_bonds_angstrom": {"Al37–O197": 3.31}}, {"eV_higher": 0.56, "net_spin_moment_mu_B": 0, "new_bonds_angstrom": {"Al3–O74": 1.95, "Al5–F236": 1.93, "Al14–O99": 2.22, "Al24–O186": 1.88, "Al35–O59": 1.83, "Al48–F236": 1.75}, "broken_bonds_angstrom": {"Al28–O186": 2.65, "Al37–O197": 3.06}}, {"eV_higher": 0.81, "net_spin_moment_mu_B": 0, "new_bonds_angstrom": {"Al5–O89": 1.78, "Al12–O102": 1.75, "Al24–O99": 1.83, "Al24–F236": 1.71, "Al35–O59": 1.84, "Al48–F236": 1.77}, "broken_bonds_angstrom": {"Al5–O99": 2.89, "Al12–O114": 2.95, "Al24–O102": 3.08, "Al37–O197": 2.8}}]}, "charge 0": {"HSE06": [{"eV_higher": 0.1, "net_spin_moment_mu_B": 1, "new_bonds_angstrom": {"Al3–O74": 1.98, "Al14–O99": 2.12, "Al24–F236": 1.74, "Al35–O59": 1.83, "Al48–F236": 1.87}, "broken_bonds_angstrom": {"Al37–O197": 2.69}}], "r²SCAN": [{"eV_higher": 0.11, "net_spin_moment_mu_B": 1, "new_bonds_angstrom": {"Al3–O74": 2.0, "Al12–F236": 1.9, "Al24–F236": 1.76, "Al35–O59": 1.84}, "broken_bonds_angstrom": {"Al37–O197": 2.79}}, {"eV_higher": 0.16, "net_spin_moment_mu_B": 1, "new_bonds_angstrom": {"Al3–O74": 1.98, "Al14–O99": 2.15, "Al24–F236": 1.74, "Al35–O59": 1.83, "Al48–F236": 1.89}, "broken_bonds_angstrom": {"Al37–O197": 2.7}}]}, "charge −1": {"HSE06": [{"eV_higher": 0.14, "net_spin_moment_mu_B": 0, "new_bonds_angstrom": {"Al3–O74": 1.95, "Al5–Al48": 2.79, "Al12–F236": 1.89, "Al14–O99": 2.03, "Al24–F236": 1.78, "Al35–O59": 1.84}, "broken_bonds_angstrom": {"Al37–O197": 2.79}}], "r²SCAN": [{"eV_higher": 0.17, "net_spin_moment_mu_B": 0, "new_bonds_angstrom": {"Al3–O74": 1.94, "Al5–Al48": 2.81, "Al12–F236": 1.88, "Al14–O99": 2.05, "Al24–F236": 1.78, "Al35–O59": 1.84}, "broken_bonds_angstrom": {"Al37–O197": 2.79}}]}}, "run_times": ["r²SCAN relaxation in our DFT code, 60 runs (234 to 236 atoms): 40 to 799 s each on 16 vCPUs (AMD EPYC, AMD EPYC 9755, AMD EPYC 9R45, Intel Xeon, Intel Xeon 6975P-C, Intel Xeon Platinum 8259CL).", "search of the defect's forms with the learned potential PET-MAD, 6 runs (234 to 236 atoms): 272 to 686 s each on 16 vCPUs (AMD EPYC).", "r²SCAN single point with a search for lower states in our DFT code, 12 runs (234 to 236 atoms): 67 to 268 s each on 16 vCPUs (AMD EPYC, Intel Xeon).", "r²SCAN rough single points on the proposed forms in our DFT code, 12 runs (234 to 236 atoms): 46 to 177 s each on 16 vCPUs (AMD EPYC, Intel Xeon, Intel Xeon 6975P-C).", "relaxations with a learned potential, and not DFT, 17 runs (234 to 236 atoms): 7 to 27 s each on one shared H100.", "HSE06 relaxation in our DFT code (235 atoms): 16 s on one H200.", "HSE06 single point with a search for lower states in our DFT code (235 atoms): 25 s on one H200.", "HSE06 relaxation in our DFT code, 8 runs (234 to 236 atoms): 294 to 1,138 s each on 16 vCPUs (AMD EPYC, AMD EPYC 9755, Intel Xeon).", "HSE06 single point with a search for lower states in our DFT code, 6 runs (234 to 236 atoms): 659 to 1,840 s each on 16 vCPUs (AMD EPYC, Intel Xeon, Intel Xeon 6975P-C).", "HISS single point with a search for lower states in our DFT code, 5 runs (234 to 235 atoms): 38 to 40 s each on one H100.", "HISS single point with a search for lower states in our DFT code (235 atoms): 36 s on one H200.", "HISS single point with a search for lower states in our DFT code (234 atoms): 1,344 s on 16 vCPUs (Intel Xeon).", "TASK single point with a search for lower states in our DFT code, 3 runs (234 to 235 atoms): 71 to 661 s each on 16 vCPUs (AMD EPYC, Intel Xeon).", "TASK single point with a search for lower states in our DFT code, 4 runs (234 to 235 atoms): 10 to 11 s each on one H100.", "r²SCAN relaxation in our DFT code, 21 runs (235 atoms): 10 to 19 s each on one H100.", "r²SCAN single point with a search for lower states in our DFT code, 3 runs (235 atoms): 10 to 12 s each on one H100.", "HSE06 relaxation in our DFT code, 6 runs (235 atoms): 14 to 24 s each on one H100.", "HSE06 single point with a search for lower states in our DFT code, 3 runs (235 atoms): 25 to 28 s each on one H100."]}